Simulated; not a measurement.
{"formula": "TiWC", "space_group": "P2_1/c", "property": "plasma frequency and Fermi velocity", "method": {"name": "r²SCAN", "program": "The DFT code and BoltzTraP2 26.3.1", "known_error": "In our tests on 28 metals, its plasma frequencies missed the measured ones by 13% in the median and were mostly too high, most of all in the magnets Fe and FeSn, at 1.7 and 2.6 times the measured."}, "notes": ["BoltzTraP2 interpolated the bands from 2850 irreducible k-points. The sums over the Fermi surface are at 300 K, without spin–orbit coupling. The plasma frequency is Drude's, unscreened. All electrons are taken to have one mean free path λ, which isn't calculated. Correlations that make electrons heavier are left out."], "structure": {"cell": {"a": 4.754, "b": 6.023, "c": 5.237, "beta": 90.5}, "sites": [["Ti", "4e", 0.2421, 0.1258, 0.0831], ["W", "4e", 0.2512, 0.6231, 0.0821], ["C", "4e", 0.4992, 0.1259, 0.7497]], "relaxed_in": "r²SCAN", "starting_structure": "a calculated one from the Alexandria database"}, "values": {"plasma_frequency_eV": 3.03, "rms_fermi_velocity_1e5_m_per_s": 4.18, "resistivity_times_mean_free_path_1e-16_ohm_m2": 23.3, "lowest_plasma_frequency_eV": 2.88, "highest_plasma_frequency_eV": 3.2, "resistivity_times_mean_free_path_along_best_axis_1e-16_ohm_m2": 20.5, "resistivity_times_mean_free_path_along_worst_axis_1e-16_ohm_m2": 25.8}, "ground_state": {"method": "r²SCAN", "program": "dft", "energy_above_hull_meV_per_atom": 140, "magnetic_order": "none"}, "notes_on_the_results": {"notes": ["The plasma frequency is 3.20 eV at 5° from a, 3.00 along b and 2.88 at 5° from the normal to the ab plane, with a root mean square of 3.03. On their own k-mesh, these sums have 0.25 states per eV and atom at the Fermi level.", "The resistivity times λ is 20.5 × 10⁻¹⁶ Ω m² at 3° from the normal to the bc plane, 24.4 along b and 25.8 at 3° from c, with a harmonic mean of 23.3."]}, "run_times": {"this_property": ["r²SCAN single point with band energies, 8 runs (12 atoms, 300 k-points): from 12 s (bands at 151 k-points) to 34 s (bands at 1,020 k-points) on 16 vCPUs, summing to 2.6 min.", "BoltzTraP2, band interpolation and Boltzmann transport, 4 runs (12 atoms, 6 bands): from 3 s (151 irreducible k-points) to 52 s (2,850 irreducible k-points) on 4 vCPUs (AMD EPYC), summing to 64 s.", "Together these used 46 vCPU-minutes."]}}